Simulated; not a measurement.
{"formula": "PuHCl6", "space_group": "C2/c", "property": "relaxed structure and formation energy", "method": {"name": "r²SCAN+rVV10", "program": "dft", "known_error": "On molecular and organic crystals with hydrogen in our tests, none with a Hubbard U, it put 14 formation energies 0.1 eV per atom below their measured enthalpies, and made volumes 5% too small, on average."}, "notes": ["A learned potential took the relaxation's first steps, and DFT finished it. No distortion of lower symmetry was looked for, except any that an order of spins or orbitals brings, so the crystal may be unstable against one.", "The values with spin–orbit coupling rest on a further run, with no atom moved and the spins started along c. All the others leave it out. With Pa to Cm we haven't tested the coupling's effect on the formation energy against measurement, and it can differ much between functionals and between programs.", "The hull is built from a list of measured and predicted phases of these elements, in the same method. Most of those were relaxed by a learned potential and then loosely by DFT, which in a few left the potential's cell as it was.", "In our tests the cohesive energies of Th to Cm missed by up to 1 eV per atom.", "The density takes Pu's mass number as 244.", "A label such as Cl1 counts that element's sites, in the structure's order.", "The formation energy is relative to distorted δ-Pu (not its usual form, antiferromagnetic in r²SCAN+rVV10, unlike the real metal), H₂ molecules and Cl₂ molecules.", "Our list of phases has no other structure of this formula, so none was compared.", "A partly filled 5f shell has several states in r²SCAN, and a calculation can end in one that is up to 0.1 eV per atom above the lowest, with another gap and another ranking of the magnetic orders.", "The moments on plutonium are the spins alone, without the orbital moment, which opposes the spin and is usually as large or larger. The real moments on plutonium, and their order, may be quite different, or they may vanish.", "Plutonium has no stable isotope, so this crystal is radioactive.", "r²SCAN+rVV10 can choose the wrong magnetic order, or give one to a crystal that really has none."], "caution": "Some of these results are doubtful; see the notes after them.", "values": {"formation_energy_eV_per_atom": -1.417, "energy_above_hull_meV_per_atom": 112, "cohesive_energy_eV_per_atom": 3.16, "band_gap_eV": 1.11, "gap_is_direct": true, "least_direct_gap_eV": 1.11, "density_g_per_cm3": 3.39, "volume_Å3_per_atom": 28.07, "magnetic_order": "ferromagnetic", "kind_of_order_is_decided_in_this_method": false, "net_moment_μB_per_formula_unit": 3.0, "formation_energy_with_spin_orbit_eV_per_atom": -1.452, "band_gap_with_spin_orbit_eV": 1.1, "dimensions_of_bonding": 1, "is_polar": false, "nearest_neighbours_Å": {"H–Cl": 1.55, "Pu–Cl": 2.45}, "neighbours": {"Pu": "6 Cl (2 at 2.45, 2 at 2.46 and 2 at 2.65 Å) [PuCl₆ octahedron]", "H": "2 Cl at 1.55 Å (179° apart)", "Cl1": "1 Pu at 2.46 Å", "Cl2": "1 H at 1.55 Å and 1 Pu at 2.65 Å", "Cl3": "1 Pu at 2.45 Å"}, "lowest_mixture_of_other_formulas": [{"formula": "PuCl4", "space_group": "C2/c", "share_of_atoms": 0.625, "formation_energy_eV_per_atom": -2.151, "structure_is_by_analogy": true}, {"formula": "HCl", "space_group": "Cmc2_1", "share_of_atoms": 0.25, "formation_energy_eV_per_atom": -0.632, "structure_is_from": "the Materials Project"}, {"formula": "Cl2", "space_group": "Cmce", "share_of_atoms": 0.125, "formation_energy_eV_per_atom": -0.207, "structure_is_from": "the Materials Project"}], "energy_above_that_mixture_meV_per_atom": 112}, "structure": {"cell": {"a": 10.114, "b": 8.893, "c": 10.029, "beta": 95.36}, "sites": [["Pu", "4c", 0.25, 0.25, 0], ["H", "4e", 0, 0.7075, 0.25], ["Cl", "8f", 0.0361, 0.3233, 0.08], ["Cl", "8f", 0.1533, 0.2939, 0.7478], ["Cl", "8f", 0.1761, 0.0129, 0.4888]], "relaxed_in": "r²SCAN+rVV10", "before_relaxation": {"source": "a calculated one from the Alexandria database", "space_group": "C2/c", "cell": {"a": 11.766, "b": 9.004, "c": 10.659, "beta": 102.83}, "sites": [["Pu", "4c", 0.25, 0.25, 0], ["H", "4e", 0, 0.7164, 0.25], ["Cl", "8f", 0.0715, 0.3009, 0.0783], ["Cl", "8f", 0.1336, 0.2851, 0.7549], ["Cl", "8f", 0.2021, 0.0171, 0.4875]]}}, "notes_on_the_results": {"notes": ["Another state ties with parallel spins, which are shown by convention.", "The lowest orders that were compared lie within 1 meV per magnetic atom of each other, so in this method the crystal would order only below about 10 K, if at all, unless other pairs of spins couple more strongly.", "The crystal's relaxation moved far from the starting structure.", "The strongest bonds, judged by their lengths, form chains, and the shortest contact between those is Cl–Cl at 3.51 Å.", "The magnetic order is undecided, since the lowest states are too close to rank with confidence.", "The band gap is direct, at Γ. Both edges of the gap belong to the majority spin. The conduction bands are as low at the zone-boundary point k = (1, 0, 0), to within 0.01 eV. r²SCAN puts the filled 5f levels of plutonium too high and the empty ones too low, so the real gap may be much wider than r²SCAN's, as it was by 1.5 to 2 eV in our tests of three dioxides. Here k is in the reciprocal axes of the conventional cell."]}, "run_times": {"relaxation_and_ground_state": ["The learned potential PET-OMat, first guess at the structure, which DFT may not use (16 atoms): 11 s on 4 vCPUs (AMD EPYC).", "r²SCAN+rVV10 single point, 19 runs (spin-polarised): from 14 s (16 atoms, 24 k-points, light settings) to 92 s (32 atoms, 24 k-points, light settings) on 16 vCPUs, summing to 16 min.", "r²SCAN+rVV10 relaxation, 5 runs (spin-polarised): from 64 s (16 atoms, 24 k-points, 2 steps) to 11 min (16 atoms, 18 k-points, 25 steps) on 16 vCPUs (Intel Xeon), summing to 24 min.", "r²SCAN+rVV10 single point with band energies, 3 runs (16 atoms, spin-polarised): from 40 s (16 k-points, bands at 15 k-points) to 2.5 min (96 k-points, bands at 54 k-points) on 16 vCPUs (Intel Xeon), summing to 4.5 min.", "r²SCAN+rVV10+SOC single point with band energies (16 atoms, 16 k-points, bands at 15 k-points): 8.4 min on 16 vCPUs (Intel Xeon).", "Together these used 14 vCPU-hours."]}}